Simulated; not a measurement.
{"formula": "V3Ir2Pt3", "space_group": "Immm", "property": "magnetic ground state among collinear orders", "method": {"name": "r²SCAN", "program": "dft", "known_error": "On metals of V to Ni other than oxides and halides in our tests, it told rightly whether a magnet has a net moment or is an antiferromagnet in 82 of 96, made strong magnets' net moments 14% too large on average, and gave moments to 13 of 22 that have no magnetic order. Its competing phases and elements may have used any of our builds. Put on one zero, their energies agreed within 0.13 meV per atom in nine of ten, but about one magnetic run in fifty ended in another state."}, "notes": ["The moments are spins alone, and a site's is that within a sphere whose radius is about 0.4 of its atom's shortest bond.", "A label such as V1 counts that element's sites, in the structure's order.", "The values with spin–orbit coupling rest on a further run, with no atom moved and the spins started along c. All the others leave it out.", "The polarisation is averaged over about 0.1 eV.", "Moments that are too large can reverse the polarisation's sign, as they do in iron.", "In our tests r²SCAN made most magnetic metals' net moments too large, a few by over half. A weak moment can be several times too large, and even a large one may not be real.", "r²SCAN's large moments on V made several metals' volumes over 5% too large in our tests."], "caution": "Some of these results are doubtful; see the notes after them.", "values": {"magnetic_order": "ferrimagnetic", "kind_of_order_is_decided_in_this_method": true, "net_moment_μB_per_formula_unit": 0.63, "magnetisation_T": 0.064, "site_moments_μB": {"V1": [1.63, -1.67], "V2": 0.42, "Ir": [-0.08, -0.16], "Pt1": [0.0, -0.03]}, "spin_polarisation_at_fermi_level_percent": 19, "with_spin_orbit": {"sizes_of_spin_moments_μB": {"V": {"from": 0.43, "to": 1.65}, "Ir": 0.12}, "net_spin_moment_μB_per_formula_unit": 0.65}, "without_it_on_the_same_k_points": {"sizes_of_spin_moments_μB": {"V": {"from": 0.44, "to": 1.67}, "Ir": 0.13}, "net_spin_moment_μB_per_formula_unit": 0.66}, "list_of_orders": [{"order": "the ground state's order (spins opposed in all of the V1–V1 pairs at 3.83 Å, all at 3.88 Å and half at 8.14 Å)", "energy_meV_per_magnetic_atom": -46}, {"order": "spins opposed in none of the V1–V1 pairs at 3.83 Å, all at 3.88 Å and half at 8.14 Å", "energy_meV_per_magnetic_atom": -11.6}, {"order": "spins opposed in all of the V1–V1 pairs at 3.83 Å, none at 3.88 Å and half at 8.14 Å", "energy_meV_per_magnetic_atom": -10.1}, {"order": "spins opposed in none of the V1–V1 pairs at 3.83 Å, none at 3.88 Å and all at 8.14 Å", "energy_meV_per_magnetic_atom": -9.7}, {"order": "parallel spins on V1 with V2 opposed", "energy_meV_per_magnetic_atom": 0}]}, "structure": {"cell": {"a": 3.832, "b": 3.879, "c": 15.385}, "sites": [["V", "2a", 0, 0, 0], ["V", "4j", 0.5, 0, 0.3635], ["Ir", "4i", 0, 0, 0.2524], ["Pt", "2c", 0.5, 0.5, 0], ["Pt", "4j", 0.5, 0, 0.1211]], "relaxed_in": "r²SCAN", "starting_structure": "a calculated one from the Alexandria database"}, "ground_state": {"method": "r²SCAN", "program": "dft", "energy_above_hull_meV_per_atom": 60}, "notes_on_the_results": {"notes": ["By their coarse meshes of k-points, the list's energies can be several meV off.", "Spins are opposed in all of the V1–V1 pairs at 3.83 Å and in all at 3.88 Å.", "This is the lowest state found from seven collinear starts. The list's distances and energies, per magnetic atom, are from rougher runs with fewer k-points, on the structure relaxed from parallel spins. With the two compared states relaxed and with the full k-points, this state lies 51 meV per magnetic atom below the state whose large V spins are parallel. The list leaves out the state without moments, which lies at +136. The atoms that count as magnetic here are 1/3 of the V."]}}